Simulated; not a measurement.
{"formula": "YSc2Se4", "space_group": "P2/m", "property": "optical response and colour of a metal", "method": {"name": "r²SCAN", "program": "dft", "known_error": "In our tests on 21 metals, its reflectance near 633 nm missed the measured one by 4 percentage points in the median, but by 19 to 28 in copper, TiN and AuAl₂, and in an earlier test by 38 in VN."}, "notes": ["The spectrum is that of independent particles, without local fields or spin–orbit coupling. The free electrons' damping isn't calculated, but taken as 0.1 eV. The transitions between bands are smeared by 0.1 eV, and their lifetimes, which would smooth peaks and dips, are left out.", "A reflectance is a flat surface's at normal incidence, and the colour is that of its mirror reflection in daylight. They and ε are means over polarisations. The film is free-standing and has that mean ε, and the sunlight is AM1.5G. The sphere is far smaller than the wavelength, and a value for a range is a mean over photon energy.", "The lowest plasmon is taken as the first energy at which ε₁ rises through zero with an ε₂ under 2, or under 5 if that zero is sharp. The strongest peak of energy loss can lie far higher."], "structure": {"cell": {"a": 6.673, "b": 3.916, "c": 6.878, "beta": 108.02}, "sites": [["Y", "1a", 0, 0, 0], ["Sc", "1f", 0, 0.5, 0.5], ["Sc", "1g", 0.5, 0, 0.5], ["Se", "2m", 0.2445, 0, 0.7328], ["Se", "2n", 0.2613, 0.5, 0.2587]], "relaxed_in": "r²SCAN", "starting_structure": "a calculated one from the Alexandria database"}, "values": {"unscreened_plasma_energy_of_free_electrons_eV": 3.34, "least_unscreened_plasma_energy_over_polarisations_eV": 2.93, "polarisation_of_plasmon_and_onset": "in the direction in which the crystal conducts best", "lowest_plasmon_eV": 1.27, "interband_onset_eV": null, "width_of_clear_window_above_plasmon_eV": 1.16, "reflectance_percent": {"450 nm": 29, "550 nm": 21, "633 nm": 16, "650 nm": 15}, "permittivity_at_633_nm": {"ε1": 5.4, "ε2": 0.92}, "interband_ε2": {"0.5 eV": 0.72, "0.75 eV": 0.49, "1 eV": 0.46, "1.25 eV": 0.64, "1.5 eV": 1.0, "2 eV": 0.73, "3 eV": 6.3, "5 eV": 9.0}, "colour_CIELAB": {"L*": 53, "a*": -4, "b*": -13, "C*": 14}, "sunlight_absorbed_by_an_opaque_piece_percent": 69, "daylight_through_a_10_nm_film_percent": 80, "width_of_hyperbolic_range_eV": 0.12, "absorption_of_a_small_sphere_in_water_um2_per_um3": {"400 to 700 nm": 5.0, "700 to 1350 nm": 14}, "mean_interband_ε2_from_800_to_2500_nm": 0.62}, "ground_state": {"method": "r²SCAN", "program": "dft", "energy_above_hull_meV_per_atom": 2, "magnetic_order": "none"}, "notes_on_the_results": {"notes": ["The free electrons' plasma energy is 3.34 eV (3.6 along b, 3.5 at 47° from a and 2.9 at 29° from c). The plasmon is given for light polarised in the direction in which the crystal conducts best. With the transitions between bands, the lowest plasmon lies at 1.27 eV, where that polarisation's ε₁ rises through zero and ε₂, with the free electrons' part, is 0.83.", "Up to 8 eV, the mean ε₂ of the transitions between bands has local peaks of 1.1 at 1.6 eV, 7.0 at 3.2 eV and 10 at 5.3 eV. For light polarised in the direction in which the crystal conducts best, the ε₂ of the transitions between bands is already over 1 at 0.3 eV, the lowest energy that is looked at, so no onset is given. But it falls under 1 higher up. Counting only energies below 5 eV, it stays there longest from 0.39 eV, and that stretch ends at 2.43 eV. It stays under 1 from the plasmon up to 2.43 eV, which is a clear window of 1.16 eV.", "At 633 nm, depending on the polarisation, the reflectance runs from 13 to 20%, a contrast of 7 points.", "Between 0.5 and 5 eV, a small sphere of it in water absorbs with its most prominent peak at 1.08 eV, where its cross-section for each volume is 59 μm² per μm³ and ε is −3.4 + 1.1i for the polarisation that absorbs most. The sphere's plasmon needs ε₁ near −3.5 and a small ε₂.", "From 1.09 eV to 1.21 eV the crystal is hyperbolic: ε₁ is negative for one polarisation and positive for another, and in both larger in size than ε₂. The loss matters least at 1.17 eV, where ε is −1.6 + 0.93i along b and 2.4 + 1.5i at 31° from c. Its lower end is set by the positive ε₁, and just beyond it ε is 1.3 + 1.4i at 30° from c. Its upper end is set by the negative ε₁, and just beyond it ε is −0.73 + 0.86i along b."]}, "run_times": {"this_property": ["r²SCAN single point with independent-particle optics (7 atoms, 336 k-points, 168-point k-mesh for the optics, 113 bands, k·p interpolation between the k-points): 84 s on 4 vCPUs (AMD EPYC)."]}}